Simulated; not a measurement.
{"formula": "KLuBeF6", "space_group": "P2_1/m", "property": "electric field gradients and quadrupole couplings", "method": {"name": "r²SCAN", "program": "dft", "known_error": "In our tests on 74 crystals, 83 quadrupole couplings of various elements lay typically 10% from the measured ones, and within 25% four times in five, though small ones can be far off."}, "notes": ["The gradients are for atoms at rest. Vzz is the tensor's principal value of largest size. A coupling is the size of eQVzz/h, for the isotope's tabulated quadrupole moment Q (Stone, IAEA, INDC(NDS)-0833, 2021). A site's number counts its element's sites in the structure's order.", "Spin–orbit coupling is left out, which can move the gradients at and beside Lu. In our tests it moved some heavy elements' by next to nothing, and Bi's in Bi₂Se₃ by over half.", "The remaining notes are on the crystal's structure and ground state.", "r²SCAN puts Lu's filled 4f levels above fluorine's 2p band, so a fluoride's gap can be too narrow in r²SCAN. In our tests two Lu fluorides' gaps lay 1.2 to 1.3 eV under those with Y in place of Lu, against 0.2 to 0.3 in HSE06.", "The gap of a halide in r²SCAN is typically 25 to 35% too narrow, by our tests."], "caution": "Some of these results are doubtful; see the notes after them.", "values": {"sites": {"K": {"Vzz_1e21_V_per_m2": 0.7, "asymmetry": 0.78, "Vzz_axis": "at 76° to its shortest bond (to F)", "isotope": "39K", "quadrupole_coupling_size_MHz": 1.02, "highest_NQR_line_MHz": 0.561}, "Lu": {"Vzz_1e21_V_per_m2": 9.12, "asymmetry": 0.81, "isotope": "175Lu", "quadrupole_coupling_size_MHz": 769, "highest_NQR_line_MHz": 153}, "Be": {"Vzz_1e21_V_per_m2": -0.092, "asymmetry": 0.83, "isotope": "9Be", "quadrupole_coupling_size_MHz": 0.117, "highest_NQR_line_MHz": 0.065}, "F1": {"Vzz_1e21_V_per_m2": 8.04, "asymmetry": 0.29}, "F2": {"Vzz_1e21_V_per_m2": 6.75, "asymmetry": 0.19}, "F3": {"Vzz_1e21_V_per_m2": 7.87, "asymmetry": 0.29}, "F4": {"Vzz_1e21_V_per_m2": 2.89, "asymmetry": 0.24}}}, "structure": {"cell": {"a": 6.289, "b": 5.725, "c": 6.892, "beta": 112.96}, "sites": [["K", "2e", 0.0695, 0.25, 0.2072], ["Lu", "2e", 0.3873, 0.25, 0.8217], ["Be", "2e", 0.7672, 0.25, 0.5369], ["F", "2e", 0.552, 0.25, 0.5879], ["F", "2e", 0.9891, 0.25, 0.7435], ["F", "4f", 0.2291, 0.5329, 0.5963], ["F", "4f", 0.3221, 0.5017, 0.0379]], "relaxed_in": "r²SCAN", "starting_structure": "a calculated one from the Materials Project"}, "ground_state": {"method": "r²SCAN", "program": "dft", "energy_above_hull_meV_per_atom": 0, "magnetic_order": "none"}, "notes_on_the_results": {"notes": ["Where the asymmetry is near 1, Vzz's sign and axis say little."]}, "run_times": {"this_property": ["r²SCAN single point with electric field gradients (18 atoms, 180 k-points): 9 s on 16 vCPUs (AMD EPYC)."]}}